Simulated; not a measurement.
{"formula": "C2H6N4S", "space_group": "P-1", "property": "band gap", "method": {"name": "HSE06, without phonons or spin–orbit coupling, but for the values that name the coupling", "program": "dft", "known_error": "In our tests on crystals of molecules or rare-gas atoms, HSE06's gap was 2 to 4.6 eV narrower than our G₀W₀'s and 3.8 narrower than one measured band gap, though 0.3 above one edge of absorption."}, "notes": ["HSE06's band edges were sought on its k-mesh, at points where the ground state's bands lie at or near their edges, and where its own levels pointed to a narrower gap. So a place that symmetry doesn't fix is usually taken from those bands, and is only rough.", "Coordinates of k are in the reciprocal axes of the conventional cell."], "caution": "The crystal's structure or ground state is in some doubt; see the notes after the results.", "structure": {"cell": {"a": 6.637, "b": 6.971, "c": 12.408, "alpha": 91.53, "beta": 104.4, "gamma": 103.35}, "sites": [["C", "2i", 0.0273, 0.4893, 0.3184], ["C", "2i", 0.0452, 0.011, 0.1838], ["C", "2i", 0.2481, 0.0715, 0.5567], ["C", "2i", 0.2899, 0.6003, 0.0334], ["H", "2i", 0.2114, 0.8974, 0.6825], ["H", "2i", 0.2033, 0.4135, 0.8925], ["H", "2i", 0.2022, 0.2213, 0.6873], ["H", "2i", 0.2435, 0.7798, 0.5637], ["H", "2i", 0.2416, 0.3008, 0.0179], ["H", "2i", 0.2367, 0.3591, 0.5738], ["H", "2i", 0.2431, 0.7454, 0.894], ["H", "2i", 0.2863, 0.9559, 0.4131], ["H", "2i", 0.2793, 0.2041, 0.4151], ["H", "2i", 0.3083, 0.8926, 0.0198], ["H", "2i", 0.3318, 0.4935, 0.1867], ["H", "2i", 0.3725, 0.7497, 0.1868], ["N", "2i", 0.1324, 0.0571, 0.8127], ["N", "2i", 0.1411, 0.5646, 0.7465], ["N", "2i", 0.2371, 0.9038, 0.6055], ["N", "2i", 0.226, 0.2301, 0.6097], ["N", "2i", 0.2328, 0.4233, 0.9768], ["N", "2i", 0.2985, 0.7623, 0.9784], ["N", "2i", 0.2841, 0.0806, 0.4557], ["N", "2i", 0.342, 0.616, 0.1445], ["S", "2i", 0.2633, 0.5655, 0.4078], ["S", "2i", 0.2946, 0.107, 0.1825]], "relaxed_in": "r²SCAN+rVV10", "starting_structure": "a measured one from the Crystallography Open Database"}, "values": {"band_gap_eV": 5.61, "gap_type": "indirect, but nearly direct", "valence_top_at": "zone-boundary point k = (0.5, 0, 0)", "conduction_bottom_at": "near k = (−0.22, 0.15, 0.08)", "least_direct_gap_eV": 5.64, "least_direct_gap_at": "Γ", "band_gap_with_spin_orbit_eV": 5.6}, "ground_state": {"method": "r²SCAN+rVV10", "program": "dft", "energy_above_hull_meV_per_atom": 41, "band_gap_eV": 4.76, "magnetic_order": "none"}, "notes_on_the_results": {"notes": ["The gap with spin–orbit coupling is HSE06's, less the 0.01 eV that the coupling takes from the gap in r²SCAN on this structure.", "The remaining notes are on the crystal's structure and ground state.", "Another structure of this formula, a measured one (COD 2016488) in space group C2/c, made of separate C₂H₆N₄S molecules, lies 6 meV per atom below the crystal."]}, "run_times": {"this_property": ["HSE06 single point with band energies (52 atoms, 12 k-points, bands at 7 k-points): 27 s on 16 vCPUs (AMD EPYC).", "r²SCAN single point, 2 runs (52 atoms): 8 s (24 k-points) and 17 s (80 k-points) on 16 vCPUs (AMD EPYC).", "r²SCAN single point with band energies, 2 runs (52 atoms, 24 k-points): 10 s (bands at 30 k-points) and 18 s (bands at 104 k-points) on 16 vCPUs (AMD EPYC).", "r²SCAN+SOC single point with band energies (52 atoms, 24 k-points, with a search for the band edges over many further k-points): 22 s on 16 vCPUs (AMD EPYC).", "Together these used 27 vCPU-minutes.", "Of these, the runs added for a study of the band edges with spin–orbit coupling (methods run: r²SCAN, r²SCAN+SOC) used 20 vCPU-minutes.", "A calculation may also rest on runs that weren't added for it."]}}